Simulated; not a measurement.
{"formula": "YAu6Zn6", "space_group": "P6/mmm", "property": "orbital make-up of the electronic states", "method": {"name": "r²SCAN, with Löwdin's projections of the states", "program": "our DFT code", "known_error": "In our tests on 61 crystals, our DFT code and VASP agreed within 0.05 eV on a centre and 1 point on a share nine times in ten, but another choice of orbitals often changes a share by 10 to 60% of itself, and typically moves a centre by 0.1 eV, or by 0.3 for an early metal's d and 0.7 for a metal's p."}, "notes": ["Our DFT code projects the states on free atoms' orbitals, made orthogonal by Löwdin's method, and our own script averages over energy, so counts and shares are approximate.", "A shell's centre is the mean energy of the middle 80% of its filled states, over all its element's atoms, and its marks are the means around their 10% and 90% points. Its count includes its share of the bonds, so a formally empty shell has one too.", "In our tests against measurement (in arXiv:1505.05245 and arXiv:2007.11150), r²SCAN put the d states of Zn and Cd 1.6 to 3.2 eV too high.", "Energies are from the Fermi level, and states are counted down to −12 eV, or −17 for Y 4d and Zn 3d. A shell may have gaps between its marks, so its centre is a mean and needn't be a level. Weight in a distant band can pull a mark far out, and the centre too.", "Densities of states are of both spins, and are converged to about 5%, except beside narrow peaks and in dips. Those at the Fermi level are averaged over about 0.1 eV, so beside a steep edge they take in its tail.", "The d shell of Y is wide enough to take in part of the neighbours' states, so its weight in the filled states and at the Fermi level can be too high.", "These states are calculated without spin–orbit coupling, which would split Au 5d."], "caution": "Some of these results are doubtful; see the notes after them.", "values": {"filled_shells": {"Y 4d": {"electrons_per_atom": 2.5, "centre_eV": -3.15, "lower_mark_eV": -7.1, "upper_mark_eV": -0.4}, "Au 5d": {"electrons_per_atom": 9.7, "centre_eV": -4.87, "lower_mark_eV": -6.6, "upper_mark_eV": -3.5}, "Zn 3d": {"electrons_per_atom": 10.0, "centre_eV": -7.78, "lower_mark_eV": -8.3, "upper_mark_eV": -6.8}}, "states_at_the_fermi_level_per_eV_per_atom": 0.24, "mean_states_per_eV_per_atom_in_ranges_from_the_fermi_level": {"−1.5 to 0 eV": 0.29, "−0.3 to 0 eV": 0.29, "0 to 0.3 eV": 0.21, "0 to 1.5 eV": 0.26}, "shares_at_the_fermi_level_percent": {"Y 4d": 14, "Au 5d": 10, "Zn 3d": 1, "the rest": 75}, "states_at_the_fermi_level_per_eV_per_atom_of_its_element": {"Y 4d": 0.44, "Au 5d": 0.05, "Zn 3d": 0.006}}, "structure": {"cell": {"a": 5.299, "c": 8.908}, "sites": [["Y", "1a", 0, 0, 0], ["Au", "2c", "1/3", "2/3", 0], ["Au", "2d", "1/3", "2/3", 0.5], ["Au", "2e", 0, 0, 0.3352], ["Zn", "6i", 0.5, 0, 0.2511]], "relaxed_in": "r²SCAN", "starting_structure": "a calculated one from the Alexandria database"}, "ground_state": {"method": "r²SCAN", "program": "our DFT code", "energy_above_hull_meV_per_atom": 0, "magnetic_order": "none"}, "notes_on_the_results": {"notes": ["Within 1.5 eV of the Fermi level the density of states, per eV and atom and averaged over about 0.1 eV, is highest (0.40) at −0.50 eV. Within 1.5 eV of the Fermi level it is lowest (0.16) at +0.35 eV.", "The rest of the states lies in shells that aren't named, such as most elements' outer s, or in no orbital, as between the atoms. At the Fermi level it is so large that the named shells are a poor description. Most metals' empty p shells aren't projected on, so their neighbours' counts and shares take in part of that weight."]}, "run_times": {"this_property": ["Our DFT code, r²SCAN single point with density of states (13 atoms, 256 k-points, 1,568-point k-mesh for the density of states): 23 s on 16 vCPUs (AMD EPYC)."]}}